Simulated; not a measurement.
{"formula": "Ta2Pd9Zn", "space_group": "P4/mmm", "property": "plasma frequency and Fermi velocity", "method": {"name": "r²SCAN", "program": "The DFT code and BoltzTraP2 26.3.1", "known_error": "In our tests on 28 metals, its plasma frequencies missed the measured ones by 13% in the median and were mostly too high, most of all in the magnets Fe and FeSn, at 1.7 and 2.6 times the measured."}, "notes": ["BoltzTraP2 interpolated the bands from 300 irreducible k-points. The sums over the Fermi surface are at 300 K, without spin–orbit coupling. The plasma frequency is Drude's, unscreened. All electrons are taken to have one mean free path λ, which isn't calculated. Correlations that make electrons heavier are left out."], "structure": {"cell": {"a": 3.918, "c": 11.722}, "sites": [["Ta", "2g", 0, 0, 0.3243], ["Pd", "1c", 0.5, 0.5, 0], ["Pd", "2e", 0, 0.5, 0.5], ["Pd", "2h", 0.5, 0.5, 0.3359], ["Pd", "4i", 0, 0.5, 0.1693], ["Zn", "1a", 0, 0, 0]], "relaxed_in": "r²SCAN", "starting_structure": "a calculated one from the Alexandria database"}, "values": {"plasma_frequency_eV": 2.26, "rms_fermi_velocity_1e5_m_per_s": 4.13, "resistivity_times_mean_free_path_1e-16_ohm_m2": 47.3, "lowest_plasma_frequency_eV": 2.0, "highest_plasma_frequency_eV": 2.38, "resistivity_times_mean_free_path_along_best_axis_1e-16_ohm_m2": 43.0, "resistivity_times_mean_free_path_along_worst_axis_1e-16_ohm_m2": 59.2}, "ground_state": {"method": "r²SCAN", "program": "dft", "energy_above_hull_meV_per_atom": 10, "magnetic_order": "none"}, "notes_on_the_results": {"notes": ["The plasma frequency is 2.38 eV in the ab plane and 2.00 along c, with a root mean square of 2.26. On their own k-mesh, these sums have 0.17 states per eV and atom at the Fermi level.", "The resistivity times λ is 43.0 × 10⁻¹⁶ Ω m² in the ab plane and 59.2 along c, with a harmonic mean of 47.3."]}, "run_times": {"this_property": ["r²SCAN single point with band energies (12 atoms, 256 k-points, bands at 56 k-points): 25 s on 4 vCPUs (AMD EPYC).", "r²SCAN single point with band energies, 4 runs (12 atoms, 256 k-points): from 10 s (bands at 300 k-points) to 28 s (bands at 320 k-points) on 16 vCPUs (AMD EPYC), summing to 79 s.", "BoltzTraP2, band interpolation and Boltzmann transport, 3 runs (12 atoms, 6 bands): from 6 s (56 irreducible k-points) to 7 s (126 irreducible k-points) on 4 vCPUs (AMD EPYC), summing to 19 s.", "Together these used 24 vCPU-minutes."]}}